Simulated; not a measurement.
{"formula": "Ca3Ag2Zn9", "space_group": "Immm", "property": "orbital make-up of the electronic states", "method": {"name": "r²SCAN, with Löwdin's projections of the states", "program": "our DFT code", "known_error": "In our tests on 61 crystals, our DFT code and VASP agreed within 0.05 eV on a centre and 1 point on a share nine times in ten, but another choice of orbitals often changes a share by 10 to 60% of itself, and typically moves a centre by 0.1 eV, or by 0.3 for an early metal's d and 0.7 for a metal's p."}, "notes": ["Our DFT code projects the states on free atoms' orbitals, made orthogonal by Löwdin's method, and our own script averages over energy, so counts and shares are approximate.", "A shell's centre is the mean energy of the middle 80% of its filled states, over all its element's atoms, and its marks are the means around their 10% and 90% points. Its count includes its share of the bonds, so a formally empty shell has one too.", "In our tests against measurement (in arXiv:1505.05245 and arXiv:2007.11150), r²SCAN put the d states of Zn and Cd 1.6 to 3.2 eV too high.", "Energies are from the Fermi level, and states are counted down to −12 eV, or −17 for Zn 3d. A shell may have gaps between its marks, so its centre is a mean and needn't be a level. Weight in a distant band can pull a mark far out, and the centre too.", "Densities of states are of both spins, and are converged to about 5%, except beside narrow peaks and in dips. Those at the Fermi level are averaged over about 0.1 eV, so beside a steep edge they take in its tail.", "The empty d shell of Ca is projected on for the shares, and not for the counts.", "The d shell of Ca is wide enough to take in part of the neighbours' states, so its weight at the Fermi level can be too high."], "caution": "Some of these results are doubtful; see the notes after them.", "values": {"filled_shells": {"Ag 4d": {"electrons_per_atom": 9.9, "centre_eV": -5.14, "lower_mark_eV": -6.2, "upper_mark_eV": -4.3}, "Zn 3d": {"electrons_per_atom": 10.0, "centre_eV": -7.48, "lower_mark_eV": -7.9, "upper_mark_eV": -7.0}}, "states_at_the_fermi_level_per_eV_per_atom": 0.36, "mean_states_per_eV_per_atom_in_ranges_from_the_fermi_level": {"−1.5 to 0 eV": 0.37, "−0.3 to 0 eV": 0.4, "0 to 0.3 eV": 0.35, "0 to 1.5 eV": 0.37}, "shares_at_the_fermi_level_percent": {"Ca 3d": 33, "Ag 4d": 2, "Zn 3d": 1, "the rest": 65}, "states_at_the_fermi_level_per_eV_per_atom_of_its_element": {"Ca 3d": 0.56, "Ag 4d": 0.04, "Zn 3d": 0.006}}, "structure": {"cell": {"a": 4.415, "b": 8.825, "c": 13.317}, "sites": [["Ca", "2a", 0, 0, 0], ["Ca", "4i", 0, 0, 0.2969], ["Ag", "4h", 0, 0.1937, 0.5], ["Zn", "2d", 0.5, 0, 0.5], ["Zn", "8l", 0, 0.2855, 0.1321], ["Zn", "8l", 0, 0.3544, 0.3305]], "relaxed_in": "r²SCAN", "starting_structure": "a calculated one from the Alexandria database"}, "ground_state": {"method": "r²SCAN", "program": "our DFT code", "energy_above_hull_meV_per_atom": 9, "magnetic_order": "none"}, "notes_on_the_results": {"notes": ["Within 1.5 eV of the Fermi level the density of states, per eV and atom and averaged over about 0.1 eV, is highest (0.42) at +1.25 eV. Within 1.5 eV of the Fermi level it is lowest (0.30) at −1.35 eV.", "The rest of the states lies in shells that aren't named, such as most elements' outer s, or in no orbital, as between the atoms. At the Fermi level it is so large that the named shells are a poor description. Most metals' empty p shells aren't projected on, so their neighbours' counts and shares take in part of that weight."]}, "run_times": {"this_property": ["Our DFT code, r²SCAN single point with density of states, 2 runs (14 atoms, 9×9×9 k-mesh, 17×17×17 k-mesh for the density of states): 1.8 min each on 16 vCPUs (AMD EPYC).", "Of these, the runs added for the analysis of the shells (methods run: r²SCAN) used 29 vCPU-minutes.", "Of these, the runs added for the analysis of the Fermi level (methods run: r²SCAN) used 29 vCPU-minutes.", "A calculation may also rest on runs that weren't added for it."]}}